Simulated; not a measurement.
{"formula": "VCl2", "space_group": "P-3m1", "property": "phonon spectrum", "method": {"name": "harmonic phonons by finite displacements in r²SCAN+U+rVV10", "program": "The DFT code for the forces and phonopy 4.13 for the interpolation, with our own scripts for the force constants and sums", "known_error": "In our tests of r²SCAN on magnetic insulators, mostly with a U, the highest optical frequency at Γ, without any longitudinal shift, was typically 1% from the measured one and at worst 35% (17 crystals), and the entropy, which lacks the spins' part, up to 22% too low (4)."}, "notes": ["The force constants are from frozen waves at 8 distinct wavevectors, on a superlattice that is at least 7 Å across.", "In its magnetic state the force constants repeat in a cell 2 times the primitive one, in which modes are counted.", "The LO–TO splitting is from Born charges and ε∞ found by perturbation theory with PBEsol+U, on the crystal as relaxed in PBEsol+U, with a U of 2.4 eV on V, so the longitudinal modes and the highest frequency are less sure than the rest.", "The modes are counted in a larger cell than the crystal's primitive one, and each wave holds several of the crystal's own. So Γ, the zone's boundary and a wave that doubles the cell are here the larger cell's, and no frequency counts as the crystal's value at one of those.", "The sums over the modes are given whether or not the crystal survives to each temperature, and leave out anharmonicity, thermal expansion and the spins' part.", "An instability between the calculated wavevectors could be missed, as could a weak one to a uniform strain.", "The Debye temperature is that of a Debye spectrum with the same mean frequency, and can lie far from the usual one, which rests on the sound waves.", "The dispersion's lines are in the reciprocal axes of the conventional cell, and run from Γ up to the wave that doubles the cell in which modes are counted, so each point also has the modes that are folded onto it. A point with * is interpolated, which is least sure for the lowest branches, and can make a real mode imaginary. At ζ = 0 the longitudinal modes have their shift for that direction. On a superlattice under 10 Å across, a low mode with * can be off by half or more, as one was in our test of HfVGe. The moments make some equivalent directions unlike. Each line is only one of those, and its indices don't say which.", "Wavevectors q are in the reciprocal axes of the conventional cell.", "The remaining notes are on the crystal's structure and ground state.", "In our tests on five chlorides and bromides, the gap in r²SCAN with a U was up to 1.5 eV too narrow.", "r²SCAN+U+rVV10 can choose the wrong magnetic order, or give one to a crystal that really has none."], "caution": "Some of these results are doubtful; see the notes after them.", "values": {"has_imaginary_modes": false, "highest_frequency_cm-1": 332, "dispersion_in_the_larger_cell_cm-1": {"(ζ, 0, 0)": {"ζ = 0": [0, 0, 0, 120, 124, 176, 190, 199, 199, 205, 245, 252, 265, 273, 275, 308, 313, 319], "ζ = 1/8*": [33, 43, 66, 113, 131, 169, 195, 198, 206, 210, 241, 248, 265, 274, 276, 304, 307, 317], "ζ = 1/4*": [70, 81, 104, 121, 142, 159, 196, 200, 212, 216, 237, 242, 265, 273, 281, 289, 296, 313], "ζ = 3/8*": [104, 107, 111, 128, 158, 166, 193, 199, 207, 215, 240, 241, 266, 269, 274, 276, 298, 306], "ζ = 1/2": [116, 116, 121, 121, 170, 170, 192, 192, 207, 207, 245, 245, 265, 265, 271, 271, 302, 302]}, "(ζ, ζ, 0)": {"ζ = 0": [0, 0, 0, 120, 124, 176, 190, 199, 199, 205, 245, 252, 265, 273, 275, 308, 312, 320], "ζ = 1/6*": [71, 71, 100, 100, 132, 132, 205, 205, 211, 211, 240, 240, 270, 270, 288, 288, 310, 310], "ζ = 1/4*": [70, 81, 104, 121, 142, 159, 196, 200, 212, 216, 237, 242, 265, 273, 281, 289, 296, 313], "ζ = 1/3*": [72, 105, 117, 126, 147, 161, 207, 208, 210, 216, 237, 241, 258, 274, 281, 284, 284, 307], "ζ = 1/2": [116, 116, 121, 121, 170, 170, 192, 192, 207, 207, 245, 245, 265, 265, 271, 271, 302, 302]}, "(0, 0, ζ)": {"ζ = 0": [0, 0, 0, 120, 124, 176, 190, 199, 199, 205, 245, 252, 265, 273, 275, 275, 308, 324], "ζ = 1/8*": [11, 11, 21, 119, 123, 176, 191, 199, 199, 205, 246, 250, 266, 272, 275, 276, 308, 326], "ζ = 1/4*": [20, 21, 40, 117, 122, 177, 193, 197, 197, 204, 246, 247, 266, 271, 276, 277, 306, 329], "ζ = 3/8*": [26, 27, 52, 114, 121, 177, 195, 196, 196, 204, 242, 248, 267, 270, 277, 277, 305, 331], "ζ = 1/2": [28, 29, 57, 113, 120, 178, 195, 195, 195, 203, 241, 249, 267, 270, 277, 278, 304, 332]}}, "density_of_states": {"bin_width_cm-1": 20, "percent_of_modes": [0, 1, 2, 3, 5, 9, 5, 4, 4, 6, 14, 6, 7, 16, 10, 7, 1]}, "mean_frequency_cm-1": 205, "mean_frequency_by_element_cm-1": {"V": 206, "Cl": 204}, "debye_temperature_of_the_mean_frequency_K": 392, "widest_gap_cm-1": 12, "branch_groups": [{"branches": 6, "range_cm-1": [0, 178], "kinetic_energy_percent": {"Cl": 55, "V": 45}}, {"branches": 6, "range_cm-1": [190, 252], "kinetic_energy_percent": {"Cl": 99}}, {"branches": 6, "range_cm-1": [258, 332], "kinetic_energy_percent": {"V": 53, "Cl": 47}}], "zero_point_energy_meV_per_atom": 38.0, "vibrational_free_energy_meV_per_atom": {"50 K": 38, "100 K": 35, "200 K": 20, "298 K": -5, "600 K": -124, "1000 K": -340}, "vibrational_entropy_J_per_K_mol_atoms": {"50 K": 2.3, "100 K": 8.2, "200 K": 20.1, "298 K": 28.8, "600 K": 45.4, "1000 K": 58.0}, "isochoric_heat_capacity_J_per_K_mol_atoms": {"50 K": 4.7, "100 K": 13.0, "200 K": 20.6, "298 K": 22.8, "600 K": 24.4, "1000 K": 24.7}, "isochoric_specific_heat_at_298_K_J_per_g_K": 0.561, "mean_on_site_force_constant_N_per_m": {"V": 152, "Cl": 96}, "rms_displacement_along_one_axis_at_298_K_Å": {"V": 0.103, "Cl": 0.109}, "rms_displacement_along_one_axis_at_0_K_Å": {"V": 0.047, "Cl": 0.054}, "rms_displacement_by_axis_at_298_K_Å": {"V": {"c": 0.115, "perpendicular to c": 0.096}, "Cl": {"c": 0.113, "perpendicular to c": 0.106}}}, "measured": ["Measured: heat capacity 72.23 J/(mol K) (298 K).", "Measured: heat capacity 72.22 J/(mol K) (298 K).", "Measured: heat capacity 72.2 J/(mol K) (298.15 K).", "Measured: standard entropy 97 J/(mol K) (hexagonal).", "Measured: standard entropy 23.2 cal/(mol K) (CdI2 type, 298 K)."], "structure": {"cell": {"a": 3.585, "c": 5.802}, "sites": [["V", "1a", 0, 0, 0], ["Cl", "2d", "1/3", "2/3", 0.2395]], "relaxed_in": "r²SCAN+U+rVV10 (U = 1 eV on V)", "starting_structure": "a calculated one from the Materials Project"}, "ground_state": {"method": "r²SCAN+U+rVV10", "program": "dft", "energy_above_hull_meV_per_atom": 0, "magnetic_order": "antiferromagnetic"}, "notes_on_the_results": {"notes": ["At Γ the optical modes are at 120, 124, 176, 190, 199, 199, 205, 245, 252, 265, 273, 275, 275, 308 and 314 cm⁻¹. That is without the field of a longitudinal wave, with which the highest is 326 cm⁻¹.", "On the zone's boundary, where a wave doubles the cell, the lowest mode at each point is 28 cm⁻¹ at q = (0, 0, 1/2), 62 cm⁻¹ at q = (1/4, 0, 0), 67 cm⁻¹ at q = (1/4, 0, 1/2), 98 cm⁻¹ at q = (1/4, 1/4, 0), 104 cm⁻¹ at q = (1/4, 1/4, 1/2), 110 cm⁻¹ at q = (0, 1/2, 1/2) and 116 cm⁻¹ at q = (1/2, 0, 0). The softest has 57% of its kinetic energy on Cl and 43% on V, and moves the atoms mostly perpendicular to c.", "The displacements are rough, since they rest on long waves that slide layers, chains or molecules past one another.", "The forces are those of its calculated antiferromagnetic order at 0 K.", "The remaining notes are on the crystal's structure and ground state.", "A non-collinear magnetic order, of which none was calculated, is likely to be lower.", "In its magnetic order, a distortion strains the crystal by up to 0.7% and shifts atoms by up to 0.03 Å, which is averaged out in the structure that is given."]}, "run_times": {"this_property": ["r²SCAN+U+rVV10 single point, 46 runs (spin-polarised): from 9 s (12 atoms, 64 k-points) to 24 s (24 atoms, 32 k-points) on 16 vCPUs (AMD EPYC), summing to 13 min.", "PBEsol+U single point (12 atoms, 32 k-points, spin-polarised): 9 s on 4 vCPUs (AMD EPYC).", "PBEsol+U relaxation (12 atoms, 32 k-points, spin-polarised, 9 steps): 27 s on 4 vCPUs (AMD EPYC).", "PBEsol+U relaxation, 2 runs (12 atoms, spin-polarised, 2 steps): 5 s (36 k-points) and 10 s (144 k-points) on 16 vCPUs (AMD EPYC).", "PBEsol+U single point with band energies, 3 runs (12 atoms, 144 k-points, spin-polarised): from 12 s (bands at 40 k-points) to 16 s (bands at 41 k-points) on 16 vCPUs (AMD EPYC), summing to 44 s.", "PBEsol+U DFPT permittivity and Born charges with their ground state (12 atoms, 50 k-points, further k-points of its own for the field's response, spin-polarised): 20 s on 16 vCPUs (AMD EPYC).", "phonopy, phonon spectrum and thermal properties from given force constants (6 atoms): 2 s on 4 vCPUs (AMD EPYC).", "phonopy, phonon density of states from given force constants (6 atoms): 2 s on 4 vCPUs (AMD EPYC).", "phonopy, phonon dispersion from given force constants (6 atoms): 2 s on 4 vCPUs (AMD EPYC).", "Together these used 3.9 vCPU-hours."]}}